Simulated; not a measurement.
{"formula": "RhPdSn", "space_group": "P6_3/mmc", "property": "plasma frequency and Fermi velocity", "method": {"name": "r²SCAN", "program": "The DFT code and BoltzTraP2 26.3.1", "known_error": "In our tests on 28 metals, its plasma frequencies missed the measured ones by 13% in the median and were mostly too high, most of all in the magnets Fe and FeSn, at 1.7 and 2.6 times the measured."}, "notes": ["BoltzTraP2 interpolated the bands from 1020 irreducible k-points. The sums over the Fermi surface are at 300 K, without spin–orbit coupling. The plasma frequency is Drude's, unscreened. All electrons are taken to have one mean free path λ, which isn't calculated. Correlations that make electrons heavier are left out."], "caution": "The crystal's structure or ground state is in some doubt; see the notes after the results.", "structure": {"cell": {"a": 4.488, "c": 5.591}, "sites": [["Rh", "2c", "1/3", "2/3", 0.25], ["Pd", "2a", 0, 0, 0], ["Sn", "2d", "1/3", "2/3", 0.75]], "relaxed_in": "r²SCAN", "starting_structure": "a calculated one from the Alexandria database"}, "values": {"plasma_frequency_eV": 4.8, "rms_fermi_velocity_1e5_m_per_s": 6.38, "resistivity_times_mean_free_path_1e-16_ohm_m2": 14.1, "lowest_plasma_frequency_eV": 3.48, "highest_plasma_frequency_eV": 5.34, "resistivity_times_mean_free_path_along_best_axis_1e-16_ohm_m2": 11.6, "resistivity_times_mean_free_path_along_worst_axis_1e-16_ohm_m2": 24.9}, "ground_state": {"method": "r²SCAN", "program": "dft", "energy_above_hull_meV_per_atom": 19, "magnetic_order": "none"}, "notes_on_the_results": {"notes": ["The plasma frequency is 5.34 eV in the ab plane and 3.48 along c, with a root mean square of 4.80. On their own k-mesh, these sums have 0.35 states per eV and atom at the Fermi level.", "The resistivity times λ is 11.6 × 10⁻¹⁶ Ω m² in the ab plane and 24.9 along c, with a harmonic mean of 14.1.", "The remaining notes are on the crystal's structure and ground state.", "The crystal lies 19 meV per atom above another structure of this formula, one from OQMD in space group Pnma."]}, "run_times": {"this_property": ["r²SCAN single point with band energies, 5 runs (6 atoms, 567 k-points): from 10 s (bands at 80 k-points) to 26 s (bands at 320 k-points) on 4 vCPUs (AMD EPYC), summing to 90 s.", "r²SCAN single point with band energies, 2 runs (6 atoms, 567 k-points): 7 s (bands at 432 k-points) and 10 s (bands at 1,020 k-points) on 16 vCPUs (AMD EPYC).", "BoltzTraP2, band interpolation and Boltzmann transport, 4 runs (6 atoms, 7 bands): from 9 s (80 irreducible k-points) to 17 s (1,020 irreducible k-points) on 4 vCPUs (AMD EPYC), summing to 49 s.", "Together these used 14 vCPU-minutes."]}}